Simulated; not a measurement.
{"formula": "Cu2MgTiSe4", "space_group": "I-42m", "property": "infrared spectrum", "method": {"name": "r²SCAN, from the harmonic vibrations at Γ and the Born charges", "program": "dft", "known_error": "In our tests of r²SCAN on 200 measured infrared and Raman lines of 41 crystals, half of the frequencies were within 1.6% and nine in ten within 7%, soft ones worst, but no intensity was compared with a measurement."}, "notes": ["By symmetry, the optical modes are 2A1 + 2B1, seen in Raman spectra alone; 4B2 + 6E, seen in both Raman and infrared spectra; and A2, seen in neither.", "Only a few kinds of bond are examined in naming a mode's motion, so it may also stretch others.", "The lines are at their harmonic, transverse frequencies. Stability away from Γ wasn't calculated. Intensities are areas, averaged over directions and for a mole of the formula as it's written. A relative one has the largest as 100, and is null where symmetry forbids the line. Brackets give the direction of the field that is absorbed. Only the main shares of the kinetic energy are given.", "The remaining notes are on the crystal's structure and ground state.", "r²SCAN puts Cu's and Ag's filled d levels too high, so such a compound's gap is typically 0.6 to 1.1 eV too narrow, and can close."], "structure": {"cell": {"a": 5.737, "c": 11.089}, "sites": [["Cu", "4d", 0, 0.5, 0.25], ["Mg", "2a", 0, 0, 0], ["Ti", "2b", 0, 0, 0.5], ["Se", "8i", 0.2377, 0.2377, 0.3691]], "relaxed_in": "r²SCAN", "starting_structure": "a calculated one from the Alexandria database"}, "values": {"infrared_active_lines": 10, "strongest_line_cm-1": 265, "its_intensity_km_per_mol": 905, "total_intensity_km_per_mol": 2115, "highest_polar_longitudinal_frequency_cm-1": 352, "lines": [{"frequency_cm-1": 53, "symmetry": "B1", "relative_intensity": null, "raman_active": true, "kinetic_energy": "Cu 71%, Se 29%"}, {"frequency_cm-1": 62, "symmetry": "E (⊥ c)", "relative_intensity": 0, "raman_active": true, "kinetic_energy": "Se 55%, Cu 29%"}, {"frequency_cm-1": 81, "symmetry": "E (⊥ c)", "relative_intensity": 2, "raman_active": true, "kinetic_energy": "Se 49%, Cu 40%"}, {"frequency_cm-1": 91, "symmetry": "B2 (∥ c)", "relative_intensity": 0, "raman_active": true, "kinetic_energy": "Se 68%, Ti 17%"}, {"frequency_cm-1": 141, "symmetry": "B2 (∥ c)", "relative_intensity": 6, "raman_active": true, "kinetic_energy": "Cu 75%, Se 22%", "motion": "stretches Cu–Se"}, {"frequency_cm-1": 161, "symmetry": "E (⊥ c)", "relative_intensity": 2, "raman_active": true, "kinetic_energy": "Cu 61%, Se 33%", "motion": "stretches Cu–Se"}, {"frequency_cm-1": 164, "symmetry": "A2", "relative_intensity": null, "raman_active": false, "kinetic_energy": "Se 100%", "motion": "stretches Cu–Se"}, {"frequency_cm-1": 166, "symmetry": "A1", "relative_intensity": null, "raman_active": true, "kinetic_energy": "Se 100%"}, {"frequency_cm-1": 183, "symmetry": "E (⊥ c)", "relative_intensity": 8, "raman_active": true, "kinetic_energy": "Se 54%, Cu 45%", "motion": "stretches Cu–Se"}, {"frequency_cm-1": 188, "symmetry": "B1", "relative_intensity": null, "raman_active": true, "kinetic_energy": "Se 71%, Cu 29%", "motion": "stretches Cu–Se"}, {"frequency_cm-1": 215, "symmetry": "A1", "relative_intensity": null, "raman_active": true, "kinetic_energy": "Se 100%"}, {"frequency_cm-1": 260, "symmetry": "B2 (∥ c)", "relative_intensity": 2, "raman_active": true, "kinetic_energy": "Mg 74%, Se 25%"}, {"frequency_cm-1": 265, "symmetry": "E (⊥ c)", "relative_intensity": 100, "raman_active": true, "kinetic_energy": "Mg 76%, Se 22%"}, {"frequency_cm-1": 317, "symmetry": "E (⊥ c)", "relative_intensity": 41, "raman_active": true, "kinetic_energy": "Ti 71%, Se 25%", "motion": "stretches Ti–Se"}, {"frequency_cm-1": 327, "symmetry": "B2 (∥ c)", "relative_intensity": 74, "raman_active": true, "kinetic_energy": "Ti 71%, Se 25%", "motion": "stretches Ti–Se"}]}, "ground_state": {"method": "r²SCAN", "program": "dft", "energy_above_hull_meV_per_atom": 73, "magnetic_order": "none"}, "notes_on_the_results": {"notes": ["The Born charges, as means over directions and each element's atoms, are 0.88 for Cu, 2.23 for Mg, 3.35 for Ti and −1.84 for Se. A line's dipole needn't follow from the mean Born charges, since their principal values run from 1.35 to 2.66 for Mg, from 2.86 to 4.34 for Ti and from −3.37 to −0.87 for Se."]}, "run_times": {"this_property": ["r²SCAN DFPT Γ-point phonons, permittivity and Born charges with their ground state (8 atoms, 147 k-points, further k-points of its own for the field's response): 54 s on 16 vCPUs (Intel Xeon)."]}}